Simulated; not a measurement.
{"property": "charge levels of a point defect", "host": "rutile SnO₂", "formula": "SnO2", "space_group": "P4_2/mnm", "defect": "Ca on a site of Sn", "symbol": "Ca_Sn", "method": "The defects' values and the gaps are calculated by DFT, and not measured. The main ones are the hybrid HSE06's, with PBE0's and r²SCAN's beside them where those were obtained. The program is the DFT code (and for some runs version 0.2.0), a plane-wave PAW code, at 420 eV, with one mean-value k-point in each supercell. In every functional the cell is held at r²SCAN's lattice, and the host's sites and the distances between them are r²SCAN's. At each charge r²SCAN relaxed many starts in the small cell (sites, bonds made or broken, spins and random moves), and the best of those in the main cell. HSE06 then relaxed the best few at the charges that might be stable, with further starts where a carrier might settle on one atom. PBE0, whose gap is wider, relaxed HSE06's lowest states again. Charged cells have Kumagai and Oba's correction (Phys. Rev. B 89, 195205), by our own code, with the static permittivity. Band edges are the perfect crystal's in the same functional, a hybrid's from a coarse mesh plus r²SCAN's change to a fine one, and they aren't shifted to the measured gap. As a check of the size, r²SCAN's lowest structures were relaxed again in the large cell. There is no spin–orbit coupling, dispersion term or vibrational energy. Each run's spin is collinear and fixed. Open shells with no net spin were tried only on dangling bonds in a covalent crystal, or where some moments had turned over by themselves. Holes on separate anions were mostly tried only with parallel spins, so their net spin is undecided.", "known_error": "Against 60 measured levels of pairs, most of them in Si and none a deep one in an oxide, this method's HSE06 missed by 0.09 eV on average and by at most 0.42, so close levels or spins may be in the wrong order, and 14 of the 60 came out metastable or at or beyond a band's edge. Against 18 measured binding energies HSE06 missed by 0.21 eV on average and by at most 0.74, nearly always binding too strongly. Other functionals' values weren't checked against measurements. Levels in wide-gap oxides and nitrides are probably less sure, since they move with the share of exact exchange. The large cell moved about 95% of r²SCAN's levels and bindings by 0.09 eV or less, though it tends to move a layered host's further. Searching 61 defects again, with three times the random moves, found a lower state in HSE06 for 5 of them, by 0.2 to 0.5 eV, and at 7 of 183 stable charges.", "definitions": "Each charge has the lowest sites, shape and spin that were found for it, so a level may join states on unlike sites. Levels are thermodynamic. Stable charges, structures and unlabelled values are HSE06's. A level at or just beyond an edge is of a localised state, and may lie inside the real gap, above all where HSE06's is too narrow. Another functional's values are for the same charges, from its own valence band, and may lie outside its own gap. They're left out where no such state was obtained in it, or its lowest isn't counted. A state isn't counted if a carrier has over 30% of its weight spread on the far half of the atoms, so shallow, hydrogen-like levels are missing, and such a donor or acceptor shows as charged across the gap. Nor is one in which the host breaks down at an extreme charge, by joining its anions with more holes than the parts bring or by further atoms leaving their sites, though most that have a milder charge's shape do count, as do most pairs with v_O at +2. Such states weren't searched in full. A state's energy is its cell's less the perfect cell's, with its electrons exchanged at the valence band's top and no reservoir for its atoms. Its nearest atoms are in Å from its middle. An atom's moment is the spin in its share of the cell, which can be a neighbour's dangling bond's. A small v is a vacancy.", "notes_with_values_in_HSE06_unless_they_name_another_method": ["Some of these results are doubtful; see the notes after them."], "band_gap_eV": {"HSE06": 2.84, "PBE0": 3.55, "r2SCAN": 1.77}, "stable_charges_in_HSE06": [2, 1, 0, -1, -2], "charge_transition_levels": [{"transition": "(+2/+1)", "above_valence_band_eV": {"HSE06": 0.12, "PBE0": 0.5}, "below_conduction_band_in_HSE06_eV": 2.73}, {"transition": "(+1/0)", "above_valence_band_eV": {"HSE06": 0.29, "PBE0": 0.68}, "below_conduction_band_in_HSE06_eV": 2.55}, {"transition": "(0/-1)", "above_valence_band_eV": {"HSE06": 0.88, "PBE0": 1.28, "r2SCAN": 0.08, "r2SCAN_in_the_large_cell": 0.07}, "below_conduction_band_in_HSE06_eV": 1.96}, {"transition": "(-1/-2)", "above_valence_band_eV": {"HSE06": 1.15, "PBE0": 1.55, "r2SCAN": 0.51, "r2SCAN_in_the_large_cell": 0.49}, "below_conduction_band_in_HSE06_eV": 1.69}], "states": [{"method": "HSE06", "charge": 2, "stable_for_fermi_levels_eV": [0.0, 0.12], "net_spin_μB": 2, "structure": "One Ca lies 0.48 Å from a 6-fold site of Sn, with 6 O at 2.13 to 2.60 Å. Of the host's other atoms, these have drawn together: O–O from 2.92 to 1.49 Å. Its largest moments, in μB, are 0.92 on O and 0.90 on O.", "energy_eV": {"HSE06": 4212.952}, "of_which_Kumagai_Oba_correction_eV": 0.425, "nearest_atoms": ["Ca 0.00 0.00 0.00", "O 0.71 -0.67 1.90", "O -1.84 -1.16 0.06", "O 1.19 1.87 0.05", "O -1.20 1.23 -1.63", "O -1.25 1.28 1.71", "O 0.60 -1.30 -2.17"], "next_state_found": {"method": "HSE06", "higher_by_eV": {"HSE06": 0.13}, "net_spin_μB": 2, "structure": "One Ca lies on a 6-fold site of Sn, with 6 O at 2.17 to 2.30 Å. Its largest moments, in μB, are 0.88 on O, 0.88 on O, 0.88 on O and -0.88 on O. With opposed moments it may be a broken-symmetry stand-in, in which case the true spin state and the gaps to other spins may differ."}}, {"method": "HSE06", "charge": 1, "stable_for_fermi_levels_eV": [0.12, 0.29], "net_spin_μB": 3, "structure": "One Ca lies on a 6-fold site of Sn, with 6 O at 2.16 to 2.36 Å. Its largest moments, in μB, are 0.90 on O, 0.89 on O and 0.87 on O.", "energy_eV": {"HSE06": 4213.067}, "of_which_Kumagai_Oba_correction_eV": 0.097, "nearest_atoms": ["Ca 0.00 0.00 0.00", "O -0.90 0.89 1.75", "O 1.65 1.43 -0.06", "O -1.39 -1.68 -0.06", "O -0.91 0.90 -1.90", "O 1.10 -1.09 1.73", "O 1.08 -1.08 -1.80"], "next_state_found": {"method": "HSE06", "higher_by_eV": {"HSE06": 0.0}, "net_spin_μB": 1, "structure": "One Ca lies on a 6-fold site of Sn, with 6 O at 2.16 to 2.36 Å. Its largest moments, in μB, are 0.90 on O, 0.90 on O and -0.87 on O. With opposed moments it may be a broken-symmetry stand-in, in which case the true spin state and the gaps to other spins may differ."}}, {"method": "HSE06", "charge": 0, "stable_for_fermi_levels_eV": [0.29, 0.88], "net_spin_μB": 2, "structure": "One Ca lies on a 6-fold site of Sn, with 6 O at 2.17 to 2.38 Å. Its largest moments, in μB, are 0.91 on O and 0.91 on O.", "energy_eV": {"HSE06": 4213.357}, "of_which_Kumagai_Oba_correction_eV": 0, "nearest_atoms": ["Ca 0.00 0.00 0.00", "O 0.85 -0.84 1.81", "O 0.85 -0.84 -1.81", "O -1.74 -1.35 0.00", "O 1.33 1.76 0.00", "O -1.14 1.14 -1.75", "O -1.14 1.14 1.75"], "next_state_found": {"method": "HSE06", "higher_by_eV": {"HSE06": 0.08}, "net_spin_μB": 2, "structure": "One Ca lies on a 6-fold site of Sn, with 6 O at 2.19 to 2.31 Å. Its largest moments, in μB, are 0.89 on O and 0.89 on O."}}, {"method": "HSE06", "charge": -1, "stable_for_fermi_levels_eV": [0.88, 1.15], "net_spin_μB": 1, "structure": "One Ca lies on a 6-fold site of Sn, with 6 O at 2.19 to 2.37 Å. Its largest moments, in μB, are 0.90 on O.", "energy_eV": {"HSE06": 4214.24}, "of_which_Kumagai_Oba_correction_eV": 0.219, "nearest_atoms": ["Ca 0.00 0.00 0.00", "O 0.92 -0.92 1.76", "O 1.46 1.65 -0.06", "O -1.65 -1.46 -0.06", "O 0.91 -0.91 -1.82", "O -1.04 1.04 1.71", "O -1.06 1.06 -1.83"], "next_state_found": {"method": "HSE06", "higher_by_eV": {"HSE06": 0.22}, "net_spin_μB": 1, "structure": "One Ca lies on a 6-fold site of Sn, with 6 O at 2.13 to 2.30 Å. Its largest moments, in μB, are 0.88 on O."}}, {"method": "HSE06", "charge": -2, "stable_for_fermi_levels_eV": [1.15, 2.84], "net_spin_μB": 0, "structure": "One Ca lies on a 6-fold site of Sn, with 6 O at 2.21 to 2.25 Å.", "energy_eV": {"HSE06": 4215.395}, "of_which_Kumagai_Oba_correction_eV": 0.758, "nearest_atoms": ["Ca 0.00 0.00 0.00", "O 1.56 1.56 0.00", "O -1.57 -1.55 0.00", "O 0.97 -0.98 -1.77", "O 0.97 -0.98 1.77", "O -0.98 0.98 -1.77", "O -0.98 0.98 1.77"]}], "search": {"charges_tried": [-4, -3, -2, -1, 0, 1, 2], "r2SCAN_relaxations_in_the_small_cell": 343, "r2SCAN_relaxations_in_the_main_cell": 30, "HSE06_relaxations": 37}, "host_crystal": {"lattice": "relaxed in r²SCAN", "primitive_cell_Å": ["0.0000 0.0000 3.2003", "4.7600 0.0000 0.0000", "0.0000 4.7600 0.0000"], "atoms_Å": ["Sn 0.0000 0.0000 0.0000", "Sn 2.3800 2.3800 1.6002", "O 1.4560 1.4560 0.0000", "O 3.3040 3.3040 0.0000", "O 0.9240 3.8361 1.6002", "O 3.8361 0.9240 1.6002"], "static_permittivity_in_r2SCAN_xx_yy_zz": [11.9, 11.9, 9.6], "supercells": {"small": {"atoms": 72, "nearest_image_Å": 9.6}, "main": {"atoms": 120, "nearest_image_Å": 12.4, "matrix": [[-2, 2, -1], [2, -1, -2], [-2, -2, 1]], "k_point": [0.188, -0.23, 0.25]}, "large": {"atoms": 288, "nearest_image_Å": 16.5}}}, "notes_on_the_results": {"notes_with_values_in_HSE06_unless_they_name_another_method": ["Ca_Sn(+2) has more bonds between the host's anions than at -2, so its further holes may be held by the rearranged host as much as by the defect.", "Ca_Sn(+1) has another spin within 0.1 eV, so its spin is undecided."]}, "run_times": ["search of many r²SCAN relaxations, four at a time, in the small cell, 7 runs (72 atoms): 319 to 1,431 s each on 16 vCPUs (AMD EPYC, Intel Xeon).", "r²SCAN relaxation, in the main cell, 31 runs: 33 to 402 s each on 8 vCPUs (AMD EPYC, Intel Xeon).", "HSE06 band edges, in the primitive cell (6 atoms): 9 s on 32 vCPUs (AMD EPYC).", "r²SCAN band edges, in the primitive cell, 2 runs (6 atoms): 8 s each on 32 vCPUs (AMD EPYC).", "HSE06 relaxation, in the main cell, 38 runs: 5 to 332 s each on one H100.", "r²SCAN relaxation, in the large cell, 6 runs: 4 to 19 s each on one H100.", "PBE0 relaxation, in the main cell, 6 runs: 5 to 9 s each on one H100.", "PBE0 band edges, in the primitive cell (6 atoms): 8 s on 32 vCPUs (AMD EPYC)."]}